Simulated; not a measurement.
{"formula": "La8Ir4Pt", "space_group": "C2/m", "property": "relaxed structure and formation energy", "method": {"name": "r²SCAN", "program": "our DFT code", "known_error": "On alloys and other crystals with few anions or none in our tests, it missed measured formation enthalpies by 0.05 eV per atom and volumes by 1.5% on average. Its competing phases and elements may have used any of our builds. Put on one zero, their energies agreed within 0.13 meV per atom in nine of ten, but about one magnetic run in fifty ended in another state."}, "notes": ["A learned potential took the relaxation's first steps, and DFT finished it. No distortion of lower symmetry was looked for, except any that an order of spins or orbitals brings, so the crystal may be unstable against one.", "The values with spin–orbit coupling rest on a further run, with no atom moved and the spins started along c. All the others leave it out. In our tests on six compounds, our DFT code and VASP differed by 0.01 eV per atom on average in the coupling's effect on the formation energy.", "The hull is built from a list of measured and predicted phases of these elements, in the same method. Most of those were relaxed by a learned potential and then loosely by DFT, which in a few left the potential's cell as it was.", "In our tests the cohesive energies of 22 transition metals missed by 0.4 eV per atom on average, and a compound carries its elements' errors in proportion.", "The states at the Fermi level are averaged over about 0.1 eV.", "A label such as La1 counts that element's sites, in the structure's order.", "The formation energy is relative to double hcp La, fcc Ir and fcc Pt.", "Our list of phases has no other structure of this formula, so none was compared."], "caution": "Some of these results are doubtful; see the notes after them.", "structure": {"cell": {"a": 17.928, "b": 4.267, "c": 13.034, "beta": 125.32}, "sites": [["La", "4i", 0.0616, 0, 0.6773], ["La", "4i", 0.1775, 0, 0.0349], ["La", "4i", 0.3023, 0, 0.4347], ["La", "4i", 0.4496, 0, 0.8048], ["Ir", "4i", 0.1234, 0, 0.3913], ["Ir", "4i", 0.3697, 0, 0.1476], ["Pt", "2a", 0, 0, 0]], "relaxed_in": "r²SCAN", "before_relaxation": {"source": "a calculated one from the Alexandria database", "space_group": "C2/m", "cell": {"a": 18.01, "b": 4.268, "c": 13.201, "beta": 125.75}, "sites": [["La", "4i", 0.0605, 0, 0.6799], ["La", "4i", 0.1782, 0, 0.0366], ["La", "4i", 0.3046, 0, 0.4381], ["La", "4i", 0.4484, 0, 0.8063], ["Ir", "4i", 0.1239, 0, 0.3876], ["Ir", "4i", 0.3706, 0, 0.1445], ["Pt", "2a", 0, 0, 0]]}}, "values": {"formation_energy_eV_per_atom": -0.792, "energy_above_hull_meV_per_atom": 10, "cohesive_energy_eV_per_atom": 5.84, "band_gap_eV": 0.0, "states_at_fermi_level_per_eV_per_atom": 0.76, "unenhanced_sommerfeld_coefficient_mJ_per_K2_per_mol_of_atoms": 1.79, "density_g_per_cm3": 8.47, "volume_Å3_per_atom": 31.29, "magnetic_order": "ferromagnetic", "kind_of_order_is_decided_in_this_method": false, "net_moment_μB_per_formula_unit": 0.45, "formation_energy_with_spin_orbit_eV_per_atom": -0.755, "band_gap_with_spin_orbit_eV": 0.0, "dimensions_of_bonding": 3, "is_polar": false, "nearest_neighbours_Å": {"La–Ir": 2.82, "La–Pt": 2.94}, "neighbours": {"La1": "3 Ir (2 at 2.83 and 1 at 2.89 Å) and 4 La (1 at 3.80, 1 at 3.85 and 2 at 3.90 Å)", "La2": "3 Ir (1 at 2.86 and 2 at 2.93 Å), 1 Pt at 2.94 Å and 3 La (1 at 3.85 and 2 at 3.86 Å)", "La3": "3 Ir (2 at 2.82 and 1 at 2.92 Å) and 3 La (2 at 3.83 and 1 at 3.94 Å)", "La4": "3 Ir (1 at 2.93 and 2 at 2.99 Å), 2 Pt at 3.03 Å and 5 La (2 at 3.90, 1 at 3.94 and 2 at 4.01 Å)", "Ir1 and Ir2": "6 La at 2.82 to 2.99 Å [octahedron, angles 83 to 104°]", "Pt": "6 La (2 at 2.94 and 4 at 3.03 Å) [octahedron, angles 84 to 96°]"}, "lowest_mixture_of_other_formulas": [{"formula": "La5Ir3", "space_group": "P4/ncc", "share_of_atoms": 0.615, "formation_energy_eV_per_atom": -0.729, "structure_is_from": "the Materials Project"}, {"formula": "La2Ir", "space_group": "Pnma", "share_of_atoms": 0.231, "formation_energy_eV_per_atom": -0.685, "structure_is_from": "Alexandria"}, {"formula": "LaPt", "space_group": "Cmcm", "share_of_atoms": 0.154, "formation_energy_eV_per_atom": -1.273, "structure_is_from": "the Materials Project"}], "energy_above_that_mixture_meV_per_atom": 10}, "notes_on_the_results": {"notes": ["Its moments are too faint for the states to be ranked, so the kind of order isn't decided.", "DFT often gives a metal weak moments that the real one lacks, so this one's may not be real.", "Its states at the Fermi level have no value with spin–orbit coupling, since the ground state and the further runs with it and without it don't all have the same net moment, which may or may not be the coupling's doing."]}, "run_times": {"relaxation_and_ground_state": ["The learned potential PET-MAD, first guess at the structure, which DFT may not use (13 atoms): 19 s on 4 vCPUs (AMD EPYC).", "Our DFT code, r²SCAN single point, 2 runs (13 atoms): 33 s (96 k-points, light settings) and 2.3 min (36 k-points, spin-polarised) on 4 vCPUs.", "Our DFT code, r²SCAN single point, 9 runs (13 atoms, spin-polarised): from 19 s (96 k-points, light settings) to 98 s (240 k-points) on 16 vCPUs (AMD EPYC), summing to 5.8 min.", "Our DFT code, r²SCAN relaxation (13 atoms, 108 k-points, spin-polarised, 5 steps): 67 s on 16 vCPUs (AMD EPYC).", "Our DFT code, r²SCAN single point with band energies (13 atoms, 240 k-points, bands at 168 k-points, spin-polarised): 2.5 min on 16 vCPUs (AMD EPYC).", "Our DFT code, r²SCAN single point with density of states (13 atoms, 54 k-points, 432-point k-mesh for the density of states, spin-polarised): 49 s on 16 vCPUs (AMD EPYC).", "Our DFT code, r²SCAN+SOC single point with density of states (13 atoms, 54 k-points, 432-point k-mesh for the density of states): 5.8 min on 16 vCPUs (AMD EPYC).", "Together these used 4.5 vCPU-hours."]}}